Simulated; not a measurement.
{"formula": "MgCoSn", "space_group": "Pnma", "property": "altermagnetism and spin splitting", "method": {"name": "r²SCAN", "program": "dft", "known_error": "Its classing of a given order agreed with a second analysis for all 137 antiferromagnets in our tests, so it is as sure as the calculated order and structure."}, "notes": ["In the calculated order, spins are opposed in half of the Co–Co pairs at 2.83 Å. The real crystal's pattern can be another.", "The values leave out spin–orbit coupling.", "The remaining notes are on the crystal's structure and ground state.", "r²SCAN puts the magnetic metals Cr, Fe and Co too low in energy beside many of their compounds, so one that has been made can seem unstable, most of all where that element is among its competing phases. r²SCAN puts grey tin, the reference for Sn, about 0.1 eV per atom too far below white tin, the metal (against the real difference in Mehl et al., arXiv:2010.07168). So a metal's formation energy can be about 0.1 eV too high for each Sn atom, as our fit to measured intermetallics also finds, with a wide scatter. That changes its energy above the hull only where elemental Sn is a competing phase.", "r²SCAN can give a metal moments that are too large, or that the real one lacks, and can choose the wrong order."], "caution": "The crystal's structure or ground state is in some doubt; see the notes after the results.", "values": {"is_altermagnet": false, "largest_spin_moment_within_a_sphere_μB": 1.1, "best_other_order_less_best_altermagnet_meV_per_magnetic_atom": -23}, "structure": {"cell": {"a": 8.445, "b": 4.308, "c": 6.147}, "sites": [["Mg", "4c", 0.1127, 0.25, 0.2108], ["Co", "4c", 0.3922, 0.25, 0.9811], ["Sn", "4c", 0.1565, 0.25, 0.7131]], "relaxed_in": "r²SCAN", "starting_structure": "a calculated one from the Open Quantum Materials Database"}, "ground_state": {"method": "r²SCAN", "program": "dft", "energy_above_hull_meV_per_atom": 87, "magnetic_order": "antiferromagnetic"}, "notes_on_the_results": {"notes": ["It isn't an altermagnet, since a translation takes one spin's atoms to the other's, which makes the two spins' bands the same at every k-point. Of the orders that were searched, the best altermagnet lies 23 meV per Co higher. That compares the best order of each sort on the structure and k-points of the search's rougher runs, and so leaves out what each gains by relaxing.", "The remaining notes are on the crystal's structure and ground state.", "In its magnetic order, a distortion shifts atoms by up to 0.06 Å, which is averaged out in the structure that is given."]}}